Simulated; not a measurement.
{"reaction": "TiF2(OH)2 → TiF2(OH) + OH", "what": "Loss of OH from difluorodihydroxotitanium as a radical, in the gas", "ligands": {"OH": "hydroxo"}, "about": "Each species is calculated as one uncharged molecule in vacuum, in its lowest form found, whatever its form in a real solid, liquid or vapour. Molecules are chosen to fill series, and some have never been made.", "series": ["Loss of OH from MF2(OH)2 as a radical, in the gas", "Loss of OH from Ti(OH)2Z2 as a radical, in the gas", "Loss of OH from Ti(OH)ₙF₄₋ₙ as a radical, in the gas"], "method": {"program": "The DFT code, in Gaussian basis sets, with all electrons and scalar relativity (X2C).", "structures": "Shapes, conformers and spins were searched with the learned potential OrbMol-v2. The lowest few of each spin were then relaxed in PBE0-D3(BJ), which also gave the harmonic vibrations. That used x2c-TZVPPall on C and H, and the energies' basis on other atoms.", "energies": "Single points on those structures, each with a search for lower electronic states, in x2c-TZVPPall (quadruple zeta from K on) with added diffuse functions, and with no counterpoise correction. Open shells are unrestricted, and so is a singlet where that lowers it. Each species has the spin that is lowest in ωB97M-V, which is the main method. ωB97M(2) is a double hybrid. Its second-order term can fail badly for a partly filled d shell, above all in the first row.", "CCSD(T)": "On restricted Hartree–Fock orbitals, in x2c-TZVPPall, plus MP2's change on going to x2c-QZVPPall with added diffuse functions. Hf to Hg instead have cc-pwCVTZ-PP and cc-pwCVQZ-PP, with core potentials. The valence is correlated, with any shells just under it, and the rest is frozen. It isn't extrapolated to a complete basis.", "thermal_terms": "An ideal gas at 1 bar, of rigid rotors with PBE0-D3(BJ)'s unscaled harmonic vibrations. The entropy of modes under about 100 cm⁻¹ is damped by Grimme's formula. Only one conformer counts, so entropies and free energies of floppy molecules are rough. All the methods share these terms, and the spin–orbit shift.", "charges_and_bond_orders": "Intrinsic charges and spin populations come from the DFT code's own form of intrinsic atomic orbitals, and bond orders are Wiberg–Mayer indices in similar orbitals.", "spin_orbit_coupling": "Only degenerate radicals' first-order lowering is counted, from their PBE0 orbitals, or for a free atom from the DFT code's built-in PBE atom."}, "check_against_measurements": "This reaction counts as unchecked, as the check had too few cases like it. On 30 measured transition metals' bond enthalpies (nearly all to F, Cl or methyl, and none of them to Zr or Hf), ωB97M-V is off by a mean of 18 kJ/mol (4.8%), and passes the marks that were set beforehand.", "check_of_the_search": "Of 139 random reactions that were searched again, with 2.5 times the effort and other random starts, 0 of 263 species and 2 of 32 saddles came out over 4 kJ/mol lower. The largest fall in a barrier was 41 kJ/mol (13%). The reaction enthalpies moved by a mean of 0.1 kJ/mol (0.04%). That leaves out 1 whose repeat hadn't ended.", "products_less_reactants": {"enthalpy_at_298_K_kJ_per_mol": {"ωB97M-V": 428.5, "PBE0-D3(BJ)": 431.0, "r²SCAN-D4": 460.4, "ωB97M(2)": 442.1, "CCSD(T)": 442.8}, "agreement": "The 5 values agree on its sign. They span 32 kJ/mol, or 7% of ωB97M-V's.", "its_parts_kJ_per_mol": {"ωB97M-V electronic energy": 438.1, "spin–orbit shift": -0.8, "PBE0-D3(BJ) zero-point energy": -13.6, "heating to 298 K": 4.9}, "PBE0-D3(BJ)_entropy_at_298_K_J_per_mol_K": 149, "ωB97M-V_Gibbs_energy_at_1_bar_kJ_per_mol": {"298 K": 384, "500 K": 355, "700 K": 326}, "D3(BJ)_dispersion's_part_of_PBE0's_value_kJ_per_mol": 3.7}, "the_broken_bond_in_PBE0-D3(BJ)": {"ligand": "OH", "distances_Å": {"Ti–O": 1.781}, "bond_order": 1.04, "relaxed_force_constant_N_per_m": 387, "ligand's_intrinsic_charge_e": -0.36, "ligand's_Bader_charge_e": -0.56, "electronic_energy_to_part_the_unrelaxed_fragments_kJ_per_mol": 474, "their_relaxation_afterwards_kJ_per_mol": {"the rest": -33, "the ligand": -1}}, "ceilings_on_the_rate": {"method": "A rough ceiling, as no path was searched: the equilibrium constant, times the rate at which the two products would rejoin if every collision of hard spheres 5 Å across did so, and at most kT/h. A barrier to rejoining, a change of spin or the need to line up makes the real rate lower, perhaps by powers of ten. It's the forward rate alone, in the high-pressure limit, so a small molecule at a reactor's pressure can be far slower, and a surface far faster. The rates aren't checked against measurements, and an error of 10 kJ/mol changes one 8-fold at 300 °C. The methods share their entropies, whose error can be tenfold too, and isn't in the spread.", "200 °C": {"log10_of_the_rate_per_s": {"ωB97M-V": -29.6, "PBE0-D3(BJ)": -29.8, "r²SCAN-D4": -33.1, "ωB97M(2)": -31.1, "CCSD(T)": -31.1}, "spread_across_methods_in_powers_of_ten": 3.5, "in_ωB97M-V": {"set_by": "the products' parting", "ΔH_kJ_per_mol": 428, "log10_of_the_prefactor_of_exp(−ΔH/RT)_per_s": 17.7}}, "300 °C": {"log10_of_the_rate_per_s": {"ωB97M-V": -21.4, "PBE0-D3(BJ)": -21.6, "r²SCAN-D4": -24.3, "ωB97M(2)": -22.6, "CCSD(T)": -22.7}, "spread_across_methods_in_powers_of_ten": 2.9, "in_ωB97M-V": {"set_by": "the products' parting", "ΔH_kJ_per_mol": 427, "log10_of_the_prefactor_of_exp(−ΔH/RT)_per_s": 17.5}}, "400 °C": {"log10_of_the_rate_per_s": {"ωB97M-V": -15.7, "PBE0-D3(BJ)": -15.9, "r²SCAN-D4": -18.1, "ωB97M(2)": -16.7, "CCSD(T)": -16.8}, "spread_across_methods_in_powers_of_ten": 2.5, "in_ωB97M-V": {"set_by": "the products' parting", "ΔH_kJ_per_mol": 426, "log10_of_the_prefactor_of_exp(−ΔH/RT)_per_s": 17.4}}}, "species": [{"species": "TiF2(OH)2", "name": "difluorodihydroxotitanium", "formula": "H2F2O2Ti", "spin": "singlet", "starts_relaxed": {"by the learned potential": 32, "by DFT, until clearly higher": 4}, "in_PBE0-D3(BJ)": {"bonds_to_the_centre": [{"ligand": "F", "count": 2, "distances_Å": {"Ti–F": 1.761}, "bond_order": 0.84, "relaxed_force_constant_N_per_m": 429, "ligand's_intrinsic_charge_e": -0.48}, {"ligand": "OH", "count": 2, "distances_Å": {"Ti–O": 1.775}, "bond_order": 1.06, "relaxed_force_constant_N_per_m": 369, "ligand's_intrinsic_charge_e": -0.36}], "angles_degrees": {"F–Ti–F": [109], "F–Ti–O": [109, 110], "O–Ti–O": [110]}, "centre's_charge_e": {"intrinsic": 1.68, "Bader": 2.42}, "dipole_moment_D": 3.2, "highest_filled_level_eV": -10.03, "orbital_gap_eV": 8.04, "zero_point_energy_kJ_per_mol": 78.7, "entropy_at_298_K_J_per_mol_K": 363, "strongest_harmonic_infrared_bands_[cm⁻¹,km/mol]": [[447, 152], [773, 252], [806, 501], [3943, 230], [3954, 225]], "atoms_Å": "Ti 0.000 0.000 0.000; F -0.040 -1.229 -1.261; F 0.624 1.503 -0.666; O -1.643 0.260 0.619; H -2.256 0.988 0.713; O 1.067 -0.543 1.319; H 0.916 -0.748 2.241"}}, {"species": "TiF2(OH)", "name": "difluoro(hydroxo)titanium", "formula": "HF2OTi", "spin": "doublet", "⟨S²⟩_in_ωB97M-V": 0.751, "starts_relaxed": {"by the learned potential": 24, "by DFT, until clearly higher": 5}, "in_PBE0-D3(BJ)": {"bonds_to_the_centre": [{"ligand": "F", "count": 2, "distances_Å": {"Ti–F": 1.779}, "bond_order": 0.8, "relaxed_force_constant_N_per_m": 400, "ligand's_intrinsic_charge_e": -0.53}, {"ligand": "OH", "count": 1, "distances_Å": {"Ti–O": 1.777}, "bond_order": 1.03, "relaxed_force_constant_N_per_m": 293, "ligand's_intrinsic_charge_e": -0.41}], "angles_degrees": {"F–Ti–F": [120], "F–Ti–O": [119, 121]}, "centre's_charge_e": {"intrinsic": 1.47, "Bader": 2.02}, "centre's_intrinsic_spin_population": 1.04, "dipole_moment_D": 2.47, "highest_filled_level_eV": -6.64, "orbital_gap_eV": 4.75, "zero_point_energy_kJ_per_mol": 42.6, "entropy_at_298_K_J_per_mol_K": 329, "strongest_harmonic_infrared_bands_[cm⁻¹,km/mol]": [[342, 141], [659, 22], [754, 256], [809, 287], [4001, 253]], "atoms_Å": "Ti 0.000 0.000 0.000; F -1.336 0.960 -0.678; F 0.044 -0.371 1.740; O 1.285 -0.579 -1.083; H 2.055 -0.976 -1.478"}}, {"species": "OH", "name": "hydroxyl radical", "formula": "HO", "smiles": "[OH]", "spin": "doublet", "⟨S²⟩_in_ωB97M-V": 0.753}], "run_times": ["search over shapes, conformers and spins, with the learned potential OrbMol-v2, 3 runs (2 to 7 atoms): 14 to 33 s each on 4 vCPUs (AMD EPYC, Intel Xeon).", "PBE0-D3(BJ) relaxations and vibrations, in the DFT code, 3 runs (2 to 7 atoms): 5 to 346 s each on 4 vCPUs (AMD EPYC).", "single points in four functionals, with PBE0's charges and bond orders, in the DFT code, 3 runs (2 to 7 atoms): 8 to 99 s each on 4 vCPUs (AMD EPYC).", "CCSD(T) in a triple-zeta basis, and MP2 in a quadruple-zeta one, in the DFT code, 2 runs (5 to 7 atoms): 46 to 89 s each on 8 vCPUs (AMD EPYC).", "CCSD(T) in a triple-zeta basis, and MP2 in a quadruple-zeta one, in the DFT code (2 atoms): 3 s on 4 vCPUs (AMD EPYC).", "PBE0-D3(BJ) single points of the two unrelaxed fragments, in the DFT code (5 atoms): 11 s on 4 vCPUs (AMD EPYC)."]}